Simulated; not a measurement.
{"formula": "Sr2Au3Zn6", "space_group": "P-62m", "property": "relaxed structure and formation energy", "method": {"name": "r²SCAN", "program": "our DFT code", "known_error": "On alloys and other crystals with few anions or none in our tests, it missed measured formation enthalpies by 0.05 eV per atom and volumes by 1.5% on average. Its competing phases and elements may have used any of our builds. Put on one zero, their energies agreed within 0.13 meV per atom in nine of ten, but about one magnetic run in fifty ended in another state."}, "notes": ["A learned potential took the relaxation's first steps, and DFT finished it. No distortion of lower symmetry was looked for, except any that an order of spins or orbitals brings, so the crystal may be unstable against one.", "The values with spin–orbit coupling rest on a further run, with no atom moved. All the others leave it out. In our tests on six compounds, our DFT code and VASP differed by 0.01 eV per atom on average in the coupling's effect on the formation energy.", "The hull is built from a list of measured and predicted phases of these elements, in the same method. Most of those were relaxed by a learned potential and then loosely by DFT, which in a few left the potential's cell as it was.", "In our tests the cohesive energies of 22 transition metals missed by 0.4 eV per atom on average, and a compound carries its elements' errors in proportion.", "The states at the Fermi level are averaged over about 0.1 eV.", "A label such as Zn1 counts that element's sites, in the structure's order.", "The formation energy is relative to fcc Sr (ferromagnetic in r²SCAN, unlike the real metal; the moments lower that metal by about 8 meV per Sr atom), fcc Au and hcp Zn.", "Our list of phases has no other structure of this formula, so none was compared."], "structure": {"cell": {"a": 7.851, "c": 4.236}, "sites": [["Sr", "2c", "1/3", "2/3", 0], ["Au", "3g", 0.3841, 0, 0.5], ["Zn", "3f", 0.1855, 0, 0], ["Zn", "3g", 0.7217, 0, 0.5]], "relaxed_in": "r²SCAN", "before_relaxation": {"source": "a calculated one from the Alexandria database", "space_group": "P-62m", "cell": {"a": 8.042, "c": 4.186}, "sites": [["Sr", "2c", "1/3", "2/3", 0], ["Au", "3g", 0.3866, 0, 0.5], ["Zn", "3f", 0.1845, 0, 0], ["Zn", "3g", 0.7192, 0, 0.5]]}}, "values": {"formation_energy_eV_per_atom": -0.418, "energy_above_hull_meV_per_atom": 51, "cohesive_energy_eV_per_atom": 2.48, "band_gap_eV": 0.0, "states_at_fermi_level_per_eV_per_atom": 0.39, "unenhanced_sommerfeld_coefficient_mJ_per_K2_per_mol_of_atoms": 0.91, "density_g_per_cm3": 8.51, "volume_Å3_per_atom": 20.56, "magnetic_order": "none", "formation_energy_with_spin_orbit_eV_per_atom": -0.429, "band_gap_with_spin_orbit_eV": 0.0, "states_at_fermi_level_with_spin_orbit_per_eV_per_atom": 0.39, "dimensions_of_bonding": 3, "is_polar": false, "nearest_neighbours_Å": {"Zn–Zn": 2.52, "Au–Zn": 2.63, "Sr–Au": 3.23}, "neighbours": {"Sr": "6 Au at 3.23 Å and 9 Zn (3 at 3.35 and 6 at 3.56 Å)", "Au": "5 Zn (2 at 2.63, 1 at 2.65 and 2 at 2.70 Å) and 4 Sr at 3.23 Å", "Zn1": "6 Zn (2 at 2.52 and 4 at 2.86 Å), 2 Au at 2.63 Å and 2 Sr at 3.35 Å", "Zn2": "3 Au (1 at 2.65 and 2 at 2.70 Å), 4 Zn at 2.86 Å and 4 Sr at 3.56 Å"}, "lowest_mixture_of_other_formulas": [{"formula": "SrAu2Zn2", "space_group": "I4/mmm", "share_of_atoms": 0.441, "formation_energy_eV_per_atom": -0.558, "structure_is_from": "OQMD"}, {"formula": "Sr4Zn51", "space_group": "R-3", "share_of_atoms": 0.294, "formation_energy_eV_per_atom": -0.219, "structure_is_from": "the Materials Project"}, {"formula": "Sr3Au4Zn4", "space_group": "Immm", "share_of_atoms": 0.265, "formation_energy_eV_per_atom": -0.598, "structure_is_from": "OQMD"}], "energy_above_that_mixture_meV_per_atom": 51}, "notes_on_the_results": {"notes": ["No lower state came from starting with parallel spins."]}, "run_times": {"relaxation_and_ground_state": ["The learned potential PET-MAD, first guess at the structure, which DFT may not use (11 atoms): 11 s on 4 vCPUs (AMD EPYC).", "Our DFT code, r²SCAN single point, 5 runs (11 atoms): from 14 s (225 k-points, light settings) to 38 s (588 k-points) on 4 vCPUs (AMD EPYC), summing to 1.9 min.", "Our DFT code, r²SCAN relaxation (11 atoms, 225 k-points, 5 steps): 10 s on 16 vCPUs (AMD EPYC).", "Our DFT code, r²SCAN single point with band energies (11 atoms, 225 k-points, bands at 120 k-points): 14 s on 16 vCPUs (AMD EPYC).", "Our DFT code, r²SCAN single point with density of states (11 atoms, 112 k-points, 896-point k-mesh for the density of states): 28 s on 4 vCPUs (AMD EPYC).", "Our DFT code, r²SCAN+SOC single point with density of states (11 atoms, 112 k-points, 896-point k-mesh for the density of states): 35 s on 16 vCPUs (AMD EPYC).", "Together these used 26 vCPU-minutes."]}}